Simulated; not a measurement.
{"series": "Knocking Cu, kicked with one shared ligand, off bare Cu(110), along the normal, after a modification (added Cl)", "what_changes": "the coverage, and with it the site", "about": "These values are gathered from the members' own records, and the series may have further members that aren't given here. A pair of members is compared in the methods that have both. The methods disagree on it if two put it in opposite orders, each by more than any stated margin, and it's otherwise too close to tell if one is within that margin. Signs are counted likewise. A percentage is null where the mean size is within the margin. Agreement between methods doesn't show that they're right.", "quantities": [{"quantity": "the least kick that takes it off, in eV", "methods_and_checks": ["Molecular dynamics in r²SCAN in VASP, on few k-points, with each threshold found to within 3%. Where surfaces are compared, each has one site, chosen for its few bonds to the host, and beside a foreign atom if any is. It needn't be the easiest site. A group's atoms all get the same velocity, and the threshold for a recoil of just one of them could be quite different. A sample was searched again in other functionals. Three thresholds in r²SCAN were checked against electron-beam damage. A threshold's largest part is the energy to free an atom, which was checked by 24 elements' cohesive energies, without zero-point or spin–orbit terms. In r²SCAN those are a mean of 0.36 eV (6%) off, and the differences between elements 0.51 eV (25%), of which 94% have the right sign. The three thresholds meet the marks that were set beforehand, but those differences miss theirs, of 20%, so a comparison between elemental solids is rough."], "members": [{"member": "1 in the cell, or 1.4 per nm²: CuCl from atom 57, with 8 bonds to Cu", "r²SCAN": 4.34}, {"member": "6 in the cell, or 8.4 per nm²: CuCl from atom 60, with 10 bonds to Cl and Cu", "note": "It probably has to squeeze past another atom.", "r²SCAN": 5.45}, {"member": "8 in the cell, or 11.2 per nm²: CuCl from atom 58, with 6 bonds to Cl and Cu", "note": "CuCl₂ leaves. Its own record lists doubts.", "r²SCAN": 4.08}, {"member": "12 in the cell, or 16.7 per nm²: CuCl from atom 42, with 7 bonds to Cl and Cu", "note": "The search was stopped before any trial had given a result, for want of computing time. It probably has to squeeze past another atom."}]}, {"quantity": "the frozen removal energy, in eV", "methods_and_checks": ["In VASP, on few k-points. The energy to take the kicked atoms far away with every atom frozen, theirs and the slab's, as single points on the r²SCAN structure. The slab and the free atoms are each neutral, and each the lowest that a few starting spins led to. The other methods start from r²SCAN's electronic states, and only rVV10 has long-range dispersion. Nothing relaxes, so it's more than a desorption energy. It can't be measured."], "members": [{"member": "1 in the cell, or 1.4 per nm²: CuCl from atom 57, with 8 bonds to Cu", "r²SCAN": 4.36, "r²SCAN+rVV10": 4.71, "PBEsol": 4.48, "RPBE": 2.99}, {"member": "6 in the cell, or 8.4 per nm²: CuCl from atom 60, with 10 bonds to Cl and Cu", "r²SCAN": 4.0, "r²SCAN+rVV10": 4.48, "PBEsol": 4.24, "RPBE": 2.29}, {"member": "8 in the cell, or 11.2 per nm²: CuCl from atom 58, with 6 bonds to Cl and Cu", "note": "Its own record lists doubts.", "r²SCAN": 3.41, "r²SCAN+rVV10": 3.74, "PBEsol": 3.55, "RPBE": 2.1}, {"member": "12 in the cell, or 16.7 per nm²: CuCl from atom 42, with 7 bonds to Cl and Cu", "r²SCAN": 4.14, "r²SCAN+rVV10": 4.53, "PBEsol": 4.22, "RPBE": 2.37}], "agreement": {"margin": 0.1, "all methods": {"on_each_member's_sign": {"agree": 4, "disagree": 0}, "on_each_pair's_order": {"agree": 5, "disagree": 0, "too_close_to_tell": 1}}, "r²SCAN+rVV10 against r²SCAN": {"on_each_member's_sign": {"agree": 4, "disagree": 0}, "on_each_pair's_order": {"agree": 5, "disagree": 0, "too_close_to_tell": 1}, "mean_difference": 0.388, "mean_absolute_difference_as_percent_of_the_mean_size": 9.7, "mean_absolute_difference_in_changes_between_members_as_percent_of_their_mean_size": 16.4}, "PBEsol against r²SCAN": {"on_each_member's_sign": {"agree": 4, "disagree": 0}, "on_each_pair's_order": {"agree": 5, "disagree": 0, "too_close_to_tell": 1}, "mean_difference": 0.145, "mean_absolute_difference_as_percent_of_the_mean_size": 3.6, "mean_absolute_difference_in_changes_between_members_as_percent_of_their_mean_size": 16.7}, "RPBE against r²SCAN": {"on_each_member's_sign": {"agree": 4, "disagree": 0}, "on_each_pair's_order": {"agree": 5, "disagree": 0, "too_close_to_tell": 1}, "mean_difference": -1.54, "mean_absolute_difference_as_percent_of_the_mean_size": 38.7, "mean_absolute_difference_in_changes_between_members_as_percent_of_their_mean_size": 57.5}}}]}